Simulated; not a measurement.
{"formula": "RbHfF5", "space_group": "Cmce", "property": "point defect", "of": {"defect": "F vacancy", "site": ["F", "16g", 0.1443, 0.2142, 0.2895]}, "method": {"name": "HSE06 supercell at one k-point, with the atoms held where r²SCAN left them after a search in PBEsol, and corrected for its size", "program": "VASP 6.6.1, with our DFT code for the band gap and the permittivities, and pydefect 0.10.1 for the correction", "known_error": "Seven anion vacancies' levels were 0.5 eV from measured ones on average."}, "notes": ["Charges from +1 to −1 were calculated, in a supercell of 84 atoms whose images lie 11.1 Å apart. There, at one mean-value k-point, away from Γ, VASP relaxed eight defect structures with PBEsol, and then, with r²SCAN, the best at each charge that the defect held. A relaxation stops, often at its first step in the second functional, once it is predicted to gain under 4 meV more in the first or 8 meV in the second, and that gain is counted. One that runs out of steps may have up to 50 meV left. The size correction (after Kumagai and Oba) uses a static permittivity of 6.3 to 9.2 by axis. Of three sites it is on the one that is lowest at a charge of +1, by 0.09 and 0.72 eV in PBEsol. Its other charges were started only there, and on another site its levels may differ. Of the five sites that F has, only three were calculated.", "The remaining notes are on the crystal's structure and ground state.", "The gap of a halide in r²SCAN is typically 25 to 35% too narrow, by our tests."], "caution": "Some of these results are doubtful; see the notes after them.", "structure": {"cell": {"a": 13.326, "b": 7.921, "c": 7.917}, "sites": [["Rb", "8d", 0.2033, 0, 0], ["Hf", "8f", 0, 0.1621, 0.3385], ["F", "8d", 0.4121, 0, 0], ["F", "8f", 0, 0.063, 0.7907], ["F", "8f", 0, 0.2096, 0.0643], ["F", "16g", 0.1443, 0.2142, 0.2895]], "relaxed_in": "r²SCAN", "starting_structure": "a measured one from the Crystallography Open Database"}, "values": {"host_band_gap_eV": 9.11, "stable_charges": [1, 0, -1], "transition_levels": [{"charges": "+1/0", "above_valence_band_eV": 7.73, "below_conduction_band_eV": 1.39}, {"charges": "0/-1", "above_valence_band_eV": 8.08, "below_conduction_band_eV": 1.03}]}, "ground_state": {"method": "r²SCAN", "program": "our DFT code", "energy_above_hull_meV_per_atom": 0, "magnetic_order": "none"}, "notes_on_the_results": {"notes": ["VASP then ran HSE06 on three of the defect's structures and on the perfect cell, with the atoms held. Those are the states that were stable in r²SCAN or might become so, and the hybrid hasn't tested any other charge. The valence-band top is the perfect cell's highest level, moved by r²SCAN's step from its k-point to the true top, and the gap of 9.1 eV is HSE06's by our DFT code. These values leave out spin–orbit coupling, which narrows the ground state's gap by 0.03 eV.", "As the Fermi level rises through the gap, the defect's charge goes from +1 to 0, then −1. (+1/0) lies 7.73 eV above the valence-band top and 1.39 eV below the conduction-band bottom. (0/−1) lies 8.08 eV above the valence-band top and 1.03 eV below the conduction-band bottom.", "Counting from the valence-band top, the study from r²SCAN's energies, in the same gap, has (+1/0) at 6.88 eV; (0/−1) unsettled at 8.74 eV. That study's energy at a charge of 0 isn't plain r²SCAN's, whose self-interaction tends to spread a carrier. The trapped electron's energy is taken from its orbital, as calculated in the same structure without that carrier.", "At a charge of +1, one F atom nearby moves 1.9 Å, into the empty site (so that the vacancy is then on that atom's site), and then has 1 Hf at 1.97 Å and 1 Rb at 2.82 Å. At a charge of 0, with one unpaired electron and 84% of the atoms' spin on two Hf, one F atom nearby moves 2.2 Å, into the empty site (so that the vacancy is then on that atom's site), and then has 1 Hf at 2.00 Å and 1 Rb at 2.86 Å. At a charge of −1, one F atom nearby moves 2.3 Å, into the empty site (so that the vacancy is then on that atom's site), and then has 1 Hf at 2.01 Å and 1 Rb at 2.85 Å.", "With self-interaction taken out, the study in r²SCAN traps an electron 2.24 eV from the conduction-band bottom, at a charge of 0. Methods can differ by half an eV or more on such a carrier, even on one structure.", "At a charge of +1, 0 and −1 the vacancy has moved from the site that is named to a neighbouring one, which may be of another kind. Only the nearest neighbours are listed, so longer bonds may be left out.", "In the study in r²SCAN, the last electron at a charge of −1 is bound hardly more deeply, if at all, than one that traps itself in the perfect crystal, which gains 1.10 eV with its self-interaction avoided. So it may belong or pass to the host, and that charge may not be stable. HSE06 often makes so wide a gap too narrow, by a few tenths of an eV or, in the widest, by over 2 eV, so levels may lie further from one edge or both than is given, and one just inside the true gap may be missed.", "The remaining notes are on the crystal's structure and ground state.", "The crystal's relaxation began in space group P2_1/c with 28 atoms in the primitive cell, and ended within 0.03 Å of the higher symmetry of space group Cmce."]}, "run_times": {"this_property": ["Our DFT code, r²SCAN single point (28 atoms, 3×3×3 k-mesh): 22 s on 4 vCPUs (Intel Xeon).", "Our DFT code, r²SCAN single point (28 atoms, 90 k-points): 8 s on 16 vCPUs (AMD EPYC).", "Our DFT code, HSE06 single point with band energies (28 atoms, 20 k-points, bands at 3 k-points): 3.7 min on 16 vCPUs (AMD EPYC).", "Our DFT code, r²SCAN single point with band energies (28 atoms, 48 k-points, bands at 4 k-points): 14 s on 16 vCPUs (Intel Xeon).", "Our DFT code, r²SCAN DFPT Γ-point phonons, permittivity and Born charges with their ground state (28 atoms, 3×3×3 k-mesh, further k-points of its own for the field's response): 77 s on 16 vCPUs (AMD EPYC).", "pydefect, finite-size charge corrections, 13 runs: 2 to 3 s each on 4 vCPUs, summing to 30 s.", "Its runs, timed or not, include those on the perfect crystal, and the semilocal search for the defect's structures."]}}